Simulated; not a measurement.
{"formula": "Ba2RhIrZn6", "space_group": "R-3m", "property": "relaxed structure and formation energy", "method": {"name": "r²SCAN", "program": "dft", "known_error": "On alloys and other crystals with few anions or none in our tests, it missed measured formation enthalpies by 0.05 eV per atom and volumes by 1.5% on average. Its competing phases and elements may have used one too. Put on one zero, their energies agreed within 0.13 meV per atom in nine of ten, but about one magnetic run in fifty ended in another state."}, "notes": ["The values with spin–orbit coupling rest on a further run, with no atom moved. All the others leave it out.", "The hull is built from a list of measured and predicted phases of these elements, in the same method. Most of those were relaxed by a learned potential and then loosely by DFT, which in a few left the potential's cell as it was.", "In our tests the cohesive energies of 22 transition metals missed by 0.4 eV per atom on average, and a compound carries its elements' errors in proportion.", "The states at the Fermi level are averaged over about 0.1 eV.", "The formation energy is relative to bcc Ba, fcc Rh, fcc Ir and hcp Zn.", "Our list of phases has no other structure of this formula, so none was compared."], "structure": {"cell": {"a": 6.722, "c": 17.06}, "sites": [["Ba", "6c", 0, 0, 0.2869], ["Rh", "3a", 0, 0, 0], ["Ir", "3b", 0, 0, 0.5], ["Zn", "18h", 0.1428, 0.8572, 0.1053]], "relaxed_in": "r²SCAN", "before_relaxation": {"source": "a calculated one from the Alexandria database", "space_group": "R-3m", "cell": {"a": 6.779, "c": 17.411}, "sites": [["Ba", "6c", 0, 0, 0.2866], ["Rh", "3a", 0, 0, 0], ["Ir", "3b", 0, 0, 0.5], ["Zn", "18h", 0.1435, 0.8565, 0.1046]]}}, "values": {"formation_energy_eV_per_atom": -0.404, "energy_above_hull_meV_per_atom": 0, "cohesive_energy_eV_per_atom": 2.95, "band_gap_eV": 0.0, "states_at_fermi_level_per_eV_per_atom": 0.47, "unenhanced_sommerfeld_coefficient_mJ_per_K2_per_mol_of_atoms": 1.11, "density_g_per_cm3": 7.18, "volume_Å3_per_atom": 22.25, "magnetic_order": "none", "formation_energy_with_spin_orbit_eV_per_atom": -0.402, "band_gap_with_spin_orbit_eV": 0.0, "states_at_fermi_level_with_spin_orbit_per_eV_per_atom": 0.45, "dimensions_of_bonding": 3, "is_polar": false, "nearest_neighbours_Å": {"Ir–Zn": 2.45, "Rh–Zn": 2.45, "Ba–Zn": 3.41}, "neighbours": {"Ba": "12 Zn (3 at 3.41 and 9 at 3.52 Å) and 1 Ir at 3.64 Å", "Rh": "6 Zn at 2.45 Å", "Ir": "6 Zn at 2.45 Å and 2 Ba at 3.64 Å", "Zn": "1 Rh at 2.45 Å, 1 Ir at 2.45 Å (Rh–Zn–Ir 158°), 4 Zn (2 at 2.88 and 2 at 3.05 Å) and 4 Ba (1 at 3.41 and 3 at 3.52 Å)"}, "shortest_distances_of_other_pairs_Å": {"Ba–Rh": 3.96}, "lowest_mixture_of_other_formulas": [{"formula": "BaIrZn3", "space_group": "Imma", "share_of_atoms": 0.5, "formation_energy_eV_per_atom": -0.393, "structure_is_from": "OQMD"}, {"formula": "BaRhZn3", "space_group": "Imma", "share_of_atoms": 0.5, "formation_energy_eV_per_atom": -0.397, "structure_is_from": "OQMD"}], "energy_above_that_mixture_meV_per_atom": -8}, "notes_on_the_results": {"notes": ["DFT reaches this structure both by itself and after a learned potential has taken the relaxation's first steps. No distortion of lower symmetry was looked for, except any that an order of spins or orbitals brings, so the crystal may be unstable against one.", "No lower state came from starting with parallel spins."]}, "run_times": {"relaxation_and_ground_state": ["The learned potential PET-MAD, first guess at the structure, which DFT may not use (10 atoms): 17 s on 4 vCPUs (AMD EPYC).", "r²SCAN single point, 6 runs (10 atoms): from 10 s (162 k-points, light settings) to 19 s (432 k-points) on 4 vCPUs (AMD EPYC), summing to 84 s.", "r²SCAN relaxation (10 atoms, 6×6×6 k-mesh, 9 steps): 16 s on 16 vCPUs (AMD EPYC).", "r²SCAN relaxation (10 atoms, 4×4×4 k-mesh, 4 steps): 14 s on 4 vCPUs (AMD EPYC).", "r²SCAN single point with band energies (10 atoms, 6×6×6 k-mesh, bands at 111 k-points): 14 s on 16 vCPUs (AMD EPYC).", "r²SCAN single point with density of states (10 atoms, 108 k-points, 864-point k-mesh for the density of states): 10 s on 16 vCPUs (AMD EPYC).", "r²SCAN+SOC single point with density of states (10 atoms, 108 k-points, 864-point k-mesh for the density of states): 20 s on 16 vCPUs (AMD EPYC).", "Together these used 24 vCPU-minutes."]}}